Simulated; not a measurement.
{"material": "amorphous SiO₂/largely crystalline HfO₂ with an oxide layer of Sr", "family": "dipole layers between amorphous silica and largely crystalline hafnia", "design": {"dopant": "Sr", "codopant": null, "share": 50}, "added_cations_1e14_per_cm2": {"Sr": 7.26}, "method": "Learned potentials made this structure. NEP89 quenched the two films, and PET-MAD relaxed them, and then, with every mass set to 25 u, melted the middle of the stack at 5000 K, held it at 3200 K for 4.5 ps, cooled it to 1400 K in 9 ps and then to 100 K, and relaxed it. r²SCAN at 500 eV (PAW, Γ point, dipole correction) then relaxed it for up to 12 steps, towards 0.12 eV/Å. Atoms tagged 0 stayed where the potentials put them, and those tagged 2 moved as one body. The undoped stacks' and crystalline oxides' values were calculated beforehand in the DFT code, with the same PAW files. A threshold shift is the vacuum step of a blank, which is the same stack with a layer of HfO₂, less this stack's.", "check_against_measurements": "This method missed its check: for six elements, differences between mean shifts were 0.32 V off, where 0.25 was allowed and predicting no change gives 0.44. That supports a large change's direction, and not its size. The other quantities are unchecked. Measured with Sr alone, in other stacks: the most negative of five caps of unknown dose (Kirsch et al., Applied Physics Letters, 2008), whose shifts were 0.25 to 0.6 V in size (Sivasubramani et al., VLSI Symposium 2007).", "limits": "There is no silicon channel, gate metal or fixed charge, and the layer was put at the interface by hand. The potentials have no explicit long-range electrostatics. PET-MAD's energies favour large dipoles more than r²SCAN's do, so it probably exaggerates differences between layers. The slab's free faces can set its gap. The melt's height is fixed by an assumed volume for each oxide, which the added thickness mostly repeats.", "note": "This is one small glass. Its step scatters from glass to glass by 0.6 to 1.2 V, depending on the layer, so only the mean of many is a prediction. A state's shares are as the DFT code divides it among the atoms, and another division would give other shares.", "zero_of_the_shifts": "The blank only adds HfO₂ to HfO₂, which should shift nothing, yet its vacuum step lies 0.26 ± 0.05 V from that of the stack with no layer, for an unknown cause. So the zero of these shifts is unsure by about that much, and those from the blank were mostly more negative than the measured ones.", "threshold_shift_of_all_cells_V": {"mean": -1.185, "standard_error": 0.085, "cells": 127, "mean_from_the_stack_with_no_layer": -0.909}, "r2SCAN": {"vacuum_step_hafnia_less_silica_eV": -0.576, "slab_gap_eV": 4.168, "highest_filled_state_shares": {"O": 0.95, "Si": 0.02, "Hf": 0.0, "Sr": 0.02}, "lowest_empty_state_shares": {"O": 0.65, "Si": 0.11, "Hf": 0.09, "Sr": 0.14}, "threshold_shift_V": -0.715, "largest_force_left_eV_per_angstrom": 0.092, "dopants": {"Sr": {"effective_coordination_number": 5.06, "oxygen_bond_angstrom": 2.527, "share_of_its_oxygens_on_Si": 0.46, "share_of_its_oxygens_on_Hf": 0.64}}, "Si_O_Si_bridges": 42, "oxygens_on_one_Si": 12, "O_O_bonds": 0}, "structure_from_the_learned_potentials": {"cell_angstrom": [10.5, 10.5, 29.0], "elements": "O Si O Si O O O Si Si Si Si O O O O O O O Si O O O O O O O O Si Si O O O Si Si Si Si O O O O O Si O Si Si O O Si O O O Si Si Si O O Si O O O O O O O O O O Si Si O O Si O O O Hf Hf O O O O Hf Hf O O Hf O O O Hf Hf O Hf O O O O O O Hf Hf Hf O Hf Hf O O O O O O O O O Hf Hf Hf O O O O Hf Hf O O O Hf O O Hf O Hf Hf O Hf O O O O Hf O O O O Sr O O Sr Sr O O O Sr O Sr O Sr O Sr Sr", "tags": "0001110010001000011100110010001011000011000011100001111111001111101111101221112211222212211111211122221112111111111222212222221111212121221222221111111111111111", "positions_angstrom": [[5.39, 8.342, 5.744], [2.246, 3.444, 5.827], [2.34, 6.485, 7.812], [3.543, 9.048, 10.843], [9.155, 5.293, 10.575], [7.957, 7.322, 12.045], [1.194, 2.421, 5.11], [0.856, 8.887, 6.326], [7.885, 4.505, 9.97], [4.861, 2.137, 6.442], [2.404, 6.354, 6.182], [0.125, 1.775, 7.435], [9.297, 9.341, 10.629], [1.341, 10.381, 5.888], [5.27, 7.155, 8.059], [6.27, 3.005, 6.454], [5.158, 4.375, 8.302], [5.348, 6.577, 12.51], [2.669, 1.685, 10.581], [7.208, 4.905, 13.121], [3.773, 2.955, 5.535], [7.704, 4.504, 8.338], [7.813, 9.749, 12.833], [2.206, 4.258, 13.62], [3.962, 6.274, 5.814], [1.108, 8.76, 7.923], [2.501, 8.18, 9.932], [6.443, 4.4, 7.307], [5.823, 9.786, 6.357], [7.312, 9.922, 5.768], [7.391, 0.438, 10.075], [1.628, 7.661, 5.588], [0.356, 5.801, 16.245], [7.121, 1.831, 10.82], [0.986, 2.712, 8.415], [5.941, 8.342, 8.915], [6.418, 5.698, 6.315], [5.719, 9.681, 7.986], [3.358, 0.23, 10.632], [10.219, 8.639, 12.919], [4.353, 1.982, 7.993], [0.433, 1.247, 5.932], [5.031, 0.62, 5.884], [8.786, 10.09, 6.321], [8.836, 8.685, 12.118], [5.042, 8.661, 10.257], [3.214, 8.726, 12.372], [1.553, 7.498, 8.825], [9.752, 8.802, 6.058], [9.444, 0.815, 5.469], [1.853, 4.984, 5.492], [1.291, 3.584, 12.481], [0.167, 5.121, 10.122], [6.833, 6.114, 12.132], [1.433, 1.656, 9.554], [2.123, 2.169, 12.036], [7.359, 0.601, 13.665], [8.648, 1.192, 14.443], [0.121, 3.906, 9.062], [8.699, 10.322, 7.936], [7.511, 8.323, 9.212], [6.664, 5.335, 10.635], [9.823, 6.156, 15.06], [0.47, 6.6, 9.565], [3.451, 3.083, 10.15], [2.088, 3.343, 7.426], [1.218, 4.798, 11.327], [8.29, 9.762, 9.415], [4.714, 3.05, 9.136], [5.782, 2.487, 10.197], [6.931, 1.674, 12.423], [5.295, 6.881, 6.457], [5.807, 9.484, 18.227], [7.81, 0.509, 23.886], [7.482, 9.259, 22.073], [4.914, 5.671, 19.667], [5.281, 2.257, 19.788], [0.773, 7.456, 20.223], [10.251, 0.514, 23.835], [4.954, 9.265, 21.876], [2.995, 2.468, 17.305], [2.303, 2.399, 19.186], [1.12, 4.009, 22.361], [2.559, 4.008, 23.888], [5.0, 7.513, 23.835], [8.956, 5.759, 23.461], [10.214, 6.133, 17.72], [7.81, 4.009, 23.89], [2.233, 2.259, 22.074], [9.864, 2.274, 19.681], [7.777, 9.415, 18.956], [1.273, 0.715, 20.263], [7.448, 3.791, 18.21], [3.87, 6.208, 17.92], [2.56, 0.508, 23.888], [8.472, 7.565, 19.443], [7.282, 4.444, 16.338], [3.815, 0.919, 19.431], [7.482, 2.26, 22.074], [3.705, 5.758, 23.463], [3.706, 9.257, 23.461], [6.37, 4.01, 22.363], [0.992, 3.678, 20.206], [9.788, 6.137, 19.697], [0.752, 9.385, 19.535], [2.232, 9.259, 22.073], [4.214, 3.941, 15.33], [5.577, 7.552, 20.22], [6.338, 5.625, 18.293], [0.569, 2.076, 18.18], [8.425, 2.065, 18.261], [3.804, 3.766, 19.702], [1.439, 1.519, 15.012], [5.704, 6.736, 15.528], [2.666, 7.96, 17.263], [1.119, 0.509, 22.362], [8.956, 2.259, 23.463], [10.251, 4.014, 23.832], [10.205, 2.266, 21.877], [9.46, 10.463, 19.431], [7.811, 7.509, 23.887], [1.12, 7.509, 22.36], [8.955, 9.259, 23.462], [2.56, 7.507, 23.886], [10.204, 9.268, 21.876], [10.204, 5.768, 21.876], [4.667, 9.437, 19.797], [0.65, 4.209, 16.159], [6.322, 0.45, 20.264], [5.236, 5.218, 16.508], [2.232, 5.757, 22.073], [2.238, 3.162, 15.614], [6.37, 7.509, 22.362], [5.81, 2.654, 17.931], [6.369, 0.508, 22.361], [0.934, 9.11, 17.606], [7.483, 5.758, 22.075], [10.251, 7.514, 23.832], [2.914, 8.761, 19.185], [3.705, 2.258, 23.463], [4.955, 2.265, 21.879], [5.0, 4.013, 23.834], [5.001, 0.51, 23.834], [4.954, 5.768, 21.878], [9.913, 0.579, 16.655], [8.195, 2.973, 10.458], [6.056, 0.272, 14.526], [4.813, 0.685, 16.602], [0.287, 0.655, 13.125], [8.288, 9.328, 17.142], [3.616, 9.039, 16.056], [1.716, 6.676, 15.962], [4.804, 4.185, 12.984], [8.986, 4.258, 19.549], [5.05, 8.508, 13.995], [10.351, 3.056, 12.813], [7.98, 7.065, 16.428], [6.314, 4.025, 20.232], [1.371, 7.025, 13.385], [8.788, 3.84, 14.438]]}, "structure_after_r2SCAN": {"cell_angstrom": [10.5, 10.5, 29.0], "elements": "O Si O Si O O O Si Si Si Si O O O O O O O Si O O O O O O O O Si Si O O O Si Si Si Si O O O O O Si O Si Si O O Si O O O Si Si Si O O Si O O O O O O O O O O Si Si O O Si O O O Hf Hf O O O O Hf Hf O O Hf O O O Hf Hf O Hf O O O O O O Hf Hf Hf O Hf Hf O O O O O O O O O Hf Hf Hf O O O O Hf Hf O O O Hf O O Hf O Hf Hf O Hf O O O O Hf O O O O Sr O O Sr Sr O O O Sr O Sr O Sr O Sr Sr", "tags": "0001110010001000011100110010001011000011000011100001111111001111101111101221112211222212211111211122221112111111111222212222221111212121221222221111111111111111", "positions_angstrom": [[5.39, 8.342, 5.744], [2.246, 3.444, 5.827], [2.34, 6.485, 7.812], [3.555, 9.053, 10.828], [9.175, 5.272, 10.587], [7.997, 7.296, 12.033], [1.194, 2.421, 5.11], [0.856, 8.887, 6.326], [7.905, 4.498, 9.965], [4.861, 2.137, 6.442], [2.404, 6.354, 6.182], [0.125, 1.775, 7.435], [9.314, 9.319, 10.613], [1.341, 10.381, 5.888], [5.27, 7.155, 8.059], [6.27, 3.005, 6.454], [5.158, 4.375, 8.302], [5.389, 6.538, 12.507], [2.706, 1.686, 10.548], [7.273, 4.854, 13.067], [3.773, 2.955, 5.535], [7.704, 4.504, 8.338], [7.811, 9.702, 12.803], [2.302, 4.275, 13.568], [3.962, 6.274, 5.814], [1.108, 8.76, 7.923], [2.506, 8.172, 9.933], [6.443, 4.4, 7.307], [5.823, 9.786, 6.357], [7.312, 9.922, 5.768], [7.393, 0.421, 10.059], [1.628, 7.661, 5.588], [0.555, 5.739, 16.182], [7.14, 1.818, 10.799], [0.986, 2.712, 8.415], [5.941, 8.342, 8.915], [6.418, 5.698, 6.315], [5.719, 9.681, 7.986], [3.38, 0.226, 10.58], [10.252, 8.629, 12.913], [4.353, 1.982, 7.993], [0.433, 1.247, 5.932], [5.031, 0.62, 5.884], [8.786, 10.09, 6.321], [8.872, 8.664, 12.108], [5.055, 8.656, 10.257], [3.249, 8.754, 12.362], [1.553, 7.498, 8.825], [9.752, 8.802, 6.058], [9.444, 0.815, 5.469], [1.853, 4.984, 5.492], [1.378, 3.581, 12.452], [0.186, 5.118, 10.124], [6.876, 6.088, 12.123], [1.448, 1.66, 9.549], [2.224, 2.174, 12.014], [7.458, 0.588, 13.633], [8.787, 1.141, 14.361], [0.121, 3.906, 9.062], [8.699, 10.322, 7.936], [7.513, 8.316, 9.192], [6.684, 5.332, 10.616], [10.029, 6.085, 14.982], [0.46, 6.597, 9.547], [3.449, 3.104, 10.107], [2.088, 3.343, 7.426], [1.265, 4.8, 11.3], [8.3, 9.747, 9.412], [4.729, 3.048, 9.134], [5.776, 2.471, 10.213], [7.012, 1.666, 12.402], [5.295, 6.881, 6.457], [6.056, 9.382, 18.144], [8.11, 0.425, 23.791], [7.782, 9.175, 21.978], [5.164, 5.595, 19.577], [5.582, 2.172, 19.703], [1.073, 7.363, 20.121], [10.551, 0.43, 23.74], [5.254, 9.181, 21.782], [3.26, 2.434, 17.216], [2.595, 2.315, 19.111], [1.42, 3.924, 22.267], [2.86, 3.923, 23.793], [5.301, 7.429, 23.74], [9.256, 5.675, 23.367], [10.41, 6.107, 17.64], [8.11, 3.924, 23.796], [2.533, 2.174, 21.979], [10.144, 2.238, 19.59], [8.03, 9.402, 18.912], [1.581, 0.619, 20.175], [7.698, 3.743, 18.115], [4.102, 6.172, 17.844], [2.86, 0.424, 23.793], [8.765, 7.562, 19.41], [7.469, 4.426, 16.246], [4.113, 0.846, 19.318], [7.782, 2.176, 21.98], [4.005, 5.674, 23.368], [4.006, 9.173, 23.367], [6.67, 3.926, 22.268], [1.274, 3.6, 20.115], [10.045, 6.09, 19.636], [0.984, 9.315, 19.473], [2.532, 9.175, 21.978], [4.399, 3.998, 15.237], [5.837, 7.469, 20.13], [6.573, 5.574, 18.202], [0.86, 1.985, 18.112], [8.735, 2.05, 18.13], [4.093, 3.685, 19.614], [1.669, 1.522, 14.916], [5.961, 6.792, 15.469], [2.865, 7.899, 17.2], [1.419, 0.425, 22.268], [9.256, 2.175, 23.368], [10.551, 3.93, 23.737], [10.505, 2.182, 21.783], [9.707, 10.455, 19.386], [8.111, 7.424, 23.792], [1.42, 7.425, 22.265], [9.256, 9.174, 23.367], [2.86, 7.423, 23.791], [10.504, 9.184, 21.781], [10.504, 5.684, 21.782], [4.925, 9.338, 19.71], [0.859, 4.15, 16.141], [6.625, 0.363, 20.158], [5.478, 5.249, 16.402], [2.532, 5.673, 21.978], [2.461, 3.147, 15.56], [6.67, 7.425, 22.267], [6.121, 2.526, 17.848], [6.669, 0.424, 22.266], [1.127, 9.032, 17.544], [7.783, 5.674, 21.981], [10.551, 7.43, 23.738], [3.156, 8.728, 19.088], [4.005, 2.174, 23.369], [5.255, 2.18, 21.784], [5.3, 3.929, 23.74], [5.301, 0.426, 23.739], [5.254, 5.683, 21.783], [10.151, 0.553, 16.601], [8.207, 2.953, 10.404], [6.154, 0.304, 14.502], [4.978, 0.618, 16.598], [0.439, 0.62, 13.108], [8.553, 9.318, 17.104], [3.77, 8.982, 15.97], [1.909, 6.619, 15.894], [4.873, 4.13, 12.892], [9.25, 4.218, 19.453], [5.18, 8.526, 13.936], [10.446, 3.018, 12.747], [8.221, 7.079, 16.375], [6.606, 3.941, 20.126], [1.469, 7.02, 13.376], [8.895, 3.806, 14.367]]}, "run_times": ["melt and quench of 2 cells with the learned potential PET-MAD, 64 runs (160 atoms): 2,060 to 5,392 s each on 4 vCPUs (AMD EPYC, Intel Xeon).", "r²SCAN relaxation, 127 runs (160 atoms): 83 to 706 s each on 16 vCPUs (AMD EPYC, Intel Xeon).", "HSE06 single point, 4 runs (160 atoms): 406 to 810 s each on 16 vCPUs (AMD EPYC, Intel Xeon)."]}